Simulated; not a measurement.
{"formula": "VMoZn4", "space_group": "F-43m", "property": "electric field gradients and quadrupole couplings", "method": {"name": "r²SCAN", "program": "dft", "known_error": "In our tests on 74 crystals, none a known magnet or with a U, 83 quadrupole couplings lay typically 10% from the measured ones, but small ones can be far off, and in four salts with nearly degenerate d orbitals Fe's Mössbauer splittings were mostly 1.6 to 3 times too large."}, "notes": ["The gradients are for atoms at rest. Vzz is the tensor's principal value of largest size. A coupling is the size of eQVzz/h, for the isotope's tabulated quadrupole moment Q (Stone, IAEA, INDC(NDS)-0833, 2021).", "The gradients are those of the magnetic state, whose order, uneven filling of the orbitals or slight distortion can give a site a gradient or an asymmetry that the structure's symmetry forbids. Where it makes a site's atoms differ, the largest is given. An NQR line leaves out the hyperfine field of that order, which would split it.", "The remaining notes are on the crystal's structure and ground state.", "r²SCAN can give a metal moments that are too large, or that the real one lacks, and can choose the wrong order."], "values": {"sites": {"V": {"Vzz_1e21_V_per_m2": 0.0}, "Mo": {"Vzz_1e21_V_per_m2": 0.0}, "Zn": {"Vzz_1e21_V_per_m2": 2.15, "asymmetry": 0.0, "Vzz_axis": "along ⟨111⟩", "isotope": "67Zn", "quadrupole_coupling_size_MHz": 6.33, "highest_NQR_line_MHz": 1.9}}}, "structure": {"cell": {"a": 6.932}, "sites": [["V", "4a", 0, 0, 0], ["Mo", "4c", 0.25, 0.25, 0.25], ["Zn", "16e", 0.625, 0.625, 0.625]], "relaxed_in": "r²SCAN", "starting_structure": "a calculated one from the Alexandria database"}, "ground_state": {"method": "r²SCAN", "program": "dft", "energy_above_hull_meV_per_atom": 46, "magnetic_order": "ferrimagnetic"}, "notes_on_the_results": {"notes": ["Among the atoms of Zn, Vzz lies along 4 different directions."]}, "run_times": {"this_property": ["r²SCAN single point with electric field gradients (6 atoms, 17×17×17 k-mesh, spin-polarised): 30 s on 16 vCPUs (AMD EPYC).", "r²SCAN single point with electric field gradients (6 atoms, 13×13×13 k-mesh, spin-polarised): 57 s on 4 vCPUs (AMD EPYC).", "Together these used 12 vCPU-minutes."]}}